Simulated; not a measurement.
{"formula": "La2Mo3O12", "space_group": "C2/c", "property": "Bader charges", "method": {"name": "r²SCAN, with Bader's analysis of the density", "program": "our DFT code", "known_error": "In our tests on over 100 crystals, our DFT code's and VASP's mean charges of an element differed by 0.01 e in the median, and by about 0.3 e at most, in perchlorates, where our DFT code's match a calculation with all the electrons."}, "notes": ["Sites are numbered by element in the order of the structure's list, and are given only where an element's atoms differ by 0.05 e or more.", "A Bader charge is not an oxidation state: in a salt it's usually smaller, and in an alloy it also counts how the atoms share the space.", "Our own script averages the atoms' charges, and gives any maximum of the density on a bond between two like atoms of a non-metal or metalloid to those atoms.", "The remaining notes are on the crystal's structure and ground state.", "In a wide-gap oxide of Ti, V, Nb, Ta, Mo or W, the gap in r²SCAN is typically 0 to 15% below the measured edge of absorption, by our tests."], "values": {"mean_charges_e": {"La": 2.31, "Mo": 2.75, "O": -1.07}, "charges_of_unlike_sites_e": {"O1": -1.04, "O2": -1.05, "O3": -1.14, "O4": -1.16, "O5": -1.01, "O6": -1.04}, "mean_basin_volumes_Å3": {"La": 18.1, "Mo": 10.1, "O": 15.6}}, "structure": {"cell": {"a": 7.594, "b": 11.909, "c": 12.035, "beta": 108.26}, "sites": [["La", "8f", 0.1706, 0.1236, 0.0908], ["Mo", "4e", 0, 0.8751, 0.25], ["Mo", "8f", 0.1656, 0.3708, 0.5746], ["O", "8f", 0.0169, 0.447, 0.9007], ["O", "8f", 0.0621, 0.2748, 0.4616], ["O", "8f", 0.1203, 0.2036, 0.8797], ["O", "8f", 0.157, 0.0442, 0.4576], ["O", "8f", 0.1622, 0.0385, 0.7168], ["O", "8f", 0.232, 0.1978, 0.291]], "relaxed_in": "r²SCAN", "starting_structure": "a calculated one from the Materials Project"}, "ground_state": {"method": "r²SCAN", "program": "our DFT code", "energy_above_hull_meV_per_atom": 0, "magnetic_order": "none"}, "run_times": {"this_property": ["Our DFT code, r²SCAN single point with Bader charges (34 atoms, 75 k-points): 26 s on 16 vCPUs (AMD EPYC)."]}}